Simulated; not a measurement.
{"formula": "YB2", "space_group": "P6/mmm", "property": "dilute substitutional solute", "of": {"solute": "O", "on_the_site_of": "B"}, "method": {"name": "r²SCAN supercell, relaxed in a fixed cell and corrected for its strain", "program": "our DFT code", "known_error": "In pure non-magnetic metals, plain r²SCAN missed 22 measured heats of solution by 0.13 eV on average and up to 0.5, 32 changes of volume by 0.6 Å³ and up to 3.8, with transition metals' the worst, and 18 bindings with a vacancy by 0.07 eV and up to 0.2, and all three heats at saturation were 0.3 to 0.7 eV too high; no compound was checked."}, "notes": ["One atom of O took the place of one of B in a supercell of 54 atoms that repeats every 9.6 Å, and the atoms were relaxed in the fixed cell.", "Only the kinds of vacancy beside the solute were calculated, and the host's commonest may be another."], "values": {"replaces": "B", "heat_of_solution_from_its_element_eV": -2.9, "chemical_potential_of_the_replaced_atom_for_that_heat_from_its_element_eV": -0.94, "heat_of_solution_at_saturation_eV": 3.54, "change_of_volume_Å3_per_solute_atom": 1.8, "strongest_binding_with_a_neighbouring_vacancy_eV": 1.36, "that_vacancy_is_of": "B"}, "structure": {"cell": {"a": 3.299, "c": 3.866}, "sites": [["Y", "1a", 0, 0, 0], ["B", "2d", "1/3", "2/3", 0.5]], "relaxed_in": "r²SCAN", "starting_structure": "a measured one from the Crystallography Open Database"}, "ground_state": {"method": "r²SCAN", "program": "our DFT code", "energy_above_hull_meV_per_atom": 0, "magnetic_order": "none"}, "repeats": [{"of": "a solute", "report": ["O as a solute, by VASP in r²SCAN, with the atoms where our DFT code left them, and our DFT code's values in brackets: its heat of solution is −2.87 eV (−2.90), its heat at saturation is 3.57 eV (3.54), it changes the volume by 1.8 Å³ (1.8) and its binding energy with the vacancy is 1.37 eV (1.36).", "Only the sites that gave those values were repeated. The repeat keeps the first calculation's atoms and supercell, so it doesn't show whether a lower form was missed, or test the supercell's size. It takes the first calculation's corrections for finer k-points and for the cell's swelling, its bulk modulus, and its chemical potentials as counted from the elements."], "run_times": {"this_calculation": ["Our DFT code, r²SCAN single point (3 atoms, 486 k-points): 4 s on 4 vCPUs (AMD EPYC)."]}}], "notes_on_the_results": {"notes": ["Its heat of solution on B is −2.90 eV, counted from O₂ molecules, so dissolving it gives off heat. That is for the growth of the host that favours the solute most, with a chemical potential, counted from the element at 0 K, of −0.94 eV for B, in equilibrium with elemental Y. At saturation the heat on B is 3.54 eV, with chemical potentials, counted from the elements at 0 K, of −6.40 eV for O and −0.90 eV for B, in equilibrium with solid Y₂B₅ (structure by analogy) and solid Y₂O₃ from the Materials Project. That heat depends on how stable solid Y₂B₅ really is, for which only a predicted structure was used. The higher the heat at saturation, the less dissolves there. The other elements' sites weren't calculated, and may be cheaper.", "Relaxing moves the nearest atoms: 3 B by 0.20 to 0.44 Å outwards. The O ends 0.61 Å off the site, and as nearest neighbours has 1 B at 1.49 Å. By the cell's stress and the host's bulk modulus, each atom of O would swell the crystal by 1.8 Å³, or 15% of a mean atom's volume. This state has no moments, and no run started with one on the solute.", "Its binding energy with a vacancy of B at 1.90 Å is 1.36 eV, so they attract. There the O, which is on B, moves 0.22 Å away from the empty site. That is counted from the solute and the vacancy in cells of their own, with every cell corrected for its strain.", "No site between the atoms was calculated. Each cell was relaxed again after the O, or a lone vacancy's neighbour, had been pushed 0.3 Å off its place, so that no symmetry could hold it. That lowered the cell's energy by 0.61 eV for the lone O on B and 0.66 eV for the pair with a vacancy of B at 1.90 Å, and the results above are for those forms. A lower form may still have been missed. Zero-point motion and the entropy of vibrations are left out."]}, "run_times": {"this_property": ["Our DFT code, r²SCAN single point, 3 runs (3 atoms, 3,888 k-points): 7 to 8 s each on 4 vCPUs (AMD EPYC), summing to 23 s.", "Our DFT code, r²SCAN single point, 5 runs (6×6×6 k-mesh): from 36 s (54 atoms) to 2.6 min (53 atoms) on 16 vCPUs (AMD EPYC), summing to 7.3 min.", "Our DFT code, r²SCAN relaxation in a fixed cell, 11 runs (3×3×3 k-mesh): from 15 s (54 atoms, 4 steps) to 36 s (54 atoms, 8 steps) on 16 vCPUs (AMD EPYC), summing to 4.5 min.", "Its runs, timed or not, include those on the perfect crystal, but not any shared ones behind its elements' energies and its competing phases."]}}